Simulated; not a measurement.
{"formula": "Sn3Ir2Te3", "space_group": "R-3", "property": "refractive index and optical absorption", "method": {"name": "r²SCAN+rVV10 by independent particles, moved to HSE06's gap, without excitons, local fields, phonons or spin–orbit coupling", "program": "dft", "known_error": "In our tests on 54 crystals with direct gaps over 1.2 eV, it missed the refractive index measured below the gap by 3% on average, while Abbe numbers were about a quarter too high, and absorption near the edge was often only half the measured."}, "notes": ["The onsets share the error of HSE06's gap. In our tests on nine compounds of Pd, Pt or Ir without moments, none an oxide, fluoride or chloride, HSE06 missed the measured gap by 0.3 eV on average, either way.", "The remaining notes are on the crystal's structure and ground state.", "Without spin–orbit coupling, a narrow gap in r²SCAN+rVV10 of a compound of Sb, Te, Hg or Tl can be too wide as well as too narrow."], "caution": "Some of these results are doubtful; see the notes after them.", "structure": {"cell": {"a": 13.238, "c": 16.242}, "sites": [["Sn", "18f", 0.0017, 0.1644, 0.3393], ["Sn", "18f", 0.0555, 0.7854, 0.9449], ["Ir", "6c", 0, 0, 0.2499], ["Ir", "18f", 0.0008, 0.5003, 0.7517], ["Te", "18f", 0.0163, 0.1797, 0.834], ["Te", "18f", 0.053, 0.6016, 0.1016]], "relaxed_in": "r²SCAN+rVV10", "starting_structure": "a calculated one from the Materials Project"}, "values": {"refractive_index_at_long_wavelengths": 3.84, "electronic_permittivity": 14.7, "refractive_index_at_589_nm": 4.93, "refractive_index_at_589_nm_by_polarisation": {"across c": 4.94, "along c": 4.9}, "birefringence_at_long_wavelengths": 0.005, "birefringence_at_589_nm": 0.034, "abbe_number": null, "onset_of_direct_absorption_at_1_per_μm_eV": 1.25, "onset_above_band_gap_eV": 0.12, "onset_of_direct_absorption_at_10_per_μm_eV": 2.13, "direct_absorption_at_589_nm_per_μm": 9.1, "efficiency_of_an_ideal_solar_cell_0.5_μm_thick_by_direct_absorption_percent": 29.0}, "ground_state": {"method": "r²SCAN+rVV10", "program": "dft", "energy_above_hull_meV_per_atom": 0, "magnetic_order": "none"}, "notes_on_the_results": {"notes": ["Every transition is moved up by 0.35 eV, which makes the least direct gap 1.14 eV, as in HSE06. That is also its band gap.", "The transition across r²SCAN+rVV10's least direct gap, at Γ, is allowed: its Kane energy 2|p|²/m is 3.54 eV, as a mean over polarisations (5.3 across c and 0.00 along c). That is summed over the 2 transitions within about 0.03 eV of the lowest. Another strong transition lies only 0.09 eV higher, and isn't counted.", "The polarisations' onsets lie close together: their spread, from where one reaches 1 per μm to where all do, is 0.07 eV.", "Up to 8 eV, the mean ε₂, smoothed, has a peak of 23 at 3.4 eV.", "Light of 589 nm lies above the direct gap, so the index there is the real part of a complex one, which we haven't tested and which can change fast with the wavelength. The mean index rises by 0.7534 from 656 to 486 nm, for an Abbe number of 5.2, which doesn't count, since the crystal absorbs at or near those wavelengths.", "Sunlight (AM1.5G) offers 43.1 mA/cm² above the band gap of 1.14 eV, of which a film 500 nm thick on a mirror, with no reflection at its front, absorbs 37.5. With only the radiative loss of a perfect absorber with that gap, a film's efficiency would be 29.0%."]}, "run_times": {"this_property": ["HSE06 single point (32 atoms, 2×2×2 k-mesh): 36 s on 32 vCPUs (AMD EPYC).", "HSE06 single point (32 atoms, 2×2×2 k-mesh): 1.7 min on 32 vCPUs (AMD EPYC).", "r²SCAN+rVV10 single point with independent-particle optics, 2 runs (32 atoms, 54 k-points): 50 s (1 k-point for the optics, 88 empty bands) and 2.3 h (188 empty bands) on 16 vCPUs (AMD EPYC).", "Together these used 39 vCPU-hours."]}}